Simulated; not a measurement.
{"formula": "NiSnF6", "space_group": "R-3", "property": "dielectric response", "method": {"name": "PBEsol+U (U = 6.2 eV on Ni) perturbation theory, at 0 K, in its magnetic order", "program": "dft", "known_error": "In our tests of PBEsol on magnetic insulators, nearly all with a U, the electronic permittivity was typically 17% above the measured one (17 crystals, whose mean errors ran from 5 to 40%), and the static one typically 15% off, mostly too high, and at worst by about 43% (19, many measured at room temperature)."}, "notes": ["The indices and the reflectance, at normal incidence, hold well below the gap and above the vibrations, and the polarisability is by Clausius and Mossotti's relation. A single permittivity is a mean over directions, and the single index and the reflectance follow from the mean electronic permittivity. The principal indices are listed lowest first, and the birefringence is their spread.", "Tensors have x along a and y in the plane of a and b, and a Born tensor is that of the atom at its site's listed position, with a row for each direction of the field.", "The listed frequencies are harmonic, at Γ and transverse, with each degenerate set given once. Stability away from Γ wasn't calculated.", "The values leave out spin–orbit coupling.", "The remaining notes are on the crystal's structure and ground state.", "In our tests on five chlorides and bromides, the gap in r²SCAN with a U was up to 1.5 eV too narrow. We have tested no fluoride, whose gap may be several eV too narrow.", "r²SCAN+U can choose the wrong magnetic order, or give one to a crystal that really has none."], "structure": {"cell": {"a": 5.085, "c": 13.86}, "sites": [["Ni", "3a", 0, 0, 0], ["Sn", "3b", 0, 0, 0.5], ["F", "18f", 0.002, 0.3673, 0.2492]], "relaxed_in": "r²SCAN+U (U = 2.4 eV on Ni)", "starting_structure": "a calculated one from the Materials Project"}, "values": {"static_permittivity": 5.22, "electronic_permittivity": 2.41, "ionic_permittivity": 2.8, "refractive_index": 1.55, "principal_refractive_indices": [1.549, 1.549, 1.563], "birefringence": 0.014, "reflectance_below_the_gap": 0.047, "electronic_polarisability_Å3_per_formula_unit": 8.12, "static_permittivity_tensor": [[4.99, 0, 0], [0, 4.99, 0], [0, 0, 5.66]], "electronic_permittivity_tensor": [[2.4, 0, 0], [0, 2.4, 0], [0, 0, 2.44]], "born_charges_e": [{"site": "Ni", "mean": 2.3, "tensor": [[2.25, -0.28, 0], [0.28, 2.25, 0], [0, 0, 2.41]]}, {"site": "Sn", "mean": 3.84, "tensor": [[3.82, 0.32, 0], [-0.32, 3.82, 0], [0, 0, 3.89]]}, {"site": "F", "mean": -1.02, "tensor": [[-1.15, -0.3, 0.47], [-0.29, -0.87, 0.29], [0.47, 0.29, -1.05]]}], "infrared_active_frequencies_cm-1": [153, 187, 192, 194, 312, 316, 539, 544], "permittivity_that_each_adds": [0.28, 0.3, 0.62, 0.5, 0.04, 0.44, 0.24, 0.4], "other_optical_frequencies_cm-1": [119, 209, 247, 277, 457, 600], "highest_polar_longitudinal_frequency_cm-1": 623}, "ground_state": {"method": "r²SCAN+U", "program": "dft", "energy_above_hull_meV_per_atom": 0, "magnetic_order": "antiferromagnetic"}, "notes_on_the_results": {"notes": ["Perturbation theory here doesn't take r²SCAN+U with spin, so the crystal was relaxed again in PBEsol+U, with a U of 6.2 eV on Ni. These results are for that crystal, and the structure that is given is the one from which it began. The new cell is 2.7% larger, and its gap on the k-mesh is 4.46 eV.", "Of the 2.80 that the ions add to the mean permittivity, 0.62 comes from the vibration at 192 cm⁻¹ (kinetic energy 37% Ni, 36% F and 27% Sn), 0.50 from that at 194 cm⁻¹ (73% F and 27% Sn) and 0.44 from that at 316 cm⁻¹ (43% F, 39% Ni and 18% Sn). The lowest vibration that adds 0.1 or more is at 153 cm⁻¹ (96% F), and adds 0.28. The polar vibrations' mean frequency, weighted by what each adds and taken over inverse squares, is 221 cm⁻¹.", "The lowest optical vibration's kinetic energy is 100% F, and the highest one's 100% F.", "The structure's symmetry forbids piezoelectricity."]}, "run_times": {"this_property": ["PBEsol+U single point, 2 runs (16 atoms, spin-polarised): 15 s (49 k-points) and 39 s (196 k-points) on 4 vCPUs (Intel Xeon).", "PBEsol+U relaxation (16 atoms, 49 k-points, spin-polarised, 6 steps): 15 s on 16 vCPUs (AMD EPYC).", "PBEsol+U single point with band energies, 2 runs (16 atoms, 196 k-points, spin-polarised): 8 s (bands at 47 k-points) and 11 s (bands at 10 k-points) on 16 vCPUs.", "PBEsol+U DFPT Γ-point phonons, permittivity and Born charges with their ground state (16 atoms, 49 k-points, spin-polarised): 2.6 min on 16 vCPUs (AMD EPYC).", "Together these used 54 vCPU-minutes."]}}